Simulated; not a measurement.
{"formula": "SrCu2Si", "space_group": "R-3m", "property": "electric field gradients and quadrupole couplings", "method": {"name": "r²SCAN", "program": "dft", "known_error": "In our tests on 74 crystals, 83 quadrupole couplings of various elements lay typically 10% from the measured ones, and within 25% four times in five, though small ones can be far off."}, "notes": ["The gradients are for atoms at rest. Vzz is the tensor's principal value of largest size. A coupling is the size of eQVzz/h, for the isotope's tabulated quadrupole moment Q (Stone, IAEA, INDC(NDS)-0833, 2021)."], "caution": "Some of these results are doubtful; see the notes after them.", "structure": {"cell": {"a": 4.131, "c": 15.863}, "sites": [["Sr", "3a", 0, 0, 0], ["Cu", "6c", 0, 0, 0.1894], ["Si", "3b", 0, 0, 0.5]], "relaxed_in": "r²SCAN", "starting_structure": "a calculated one from the Alexandria database"}, "values": {"sites": {"Sr": {"Vzz_1e21_V_per_m2": -6.76, "asymmetry": 0.0, "isotope": "87Sr", "quadrupole_coupling_size_MHz": 49.8, "highest_NQR_line_MHz": 8.31}, "Cu": {"Vzz_1e21_V_per_m2": 6.98, "asymmetry": 0.0, "Vzz_axis": "along c", "isotope": "63Cu", "quadrupole_coupling_size_MHz": 37.1, "highest_NQR_line_MHz": 18.6}, "Si": {"Vzz_1e21_V_per_m2": 2.19, "asymmetry": 0.0}}}, "ground_state": {"method": "r²SCAN", "program": "dft", "energy_above_hull_meV_per_atom": 6, "magnetic_order": "none"}, "notes_on_the_results": {"notes": ["By Löwdin's projections, Cu's d orbitals hold 9.73 electrons, and dxy + dx²−y² − (dxz + dyz)/2 − dz² is −0.06, with z along the axis of Vzz. These counts move charge from anions to cations, so they compare only between sites with like neighbours, and to about 0.03 electron. A positive imbalance makes Vzz more positive, but uneven p orbitals, which aren't counted, often outweigh it.", "At Sr and Si, a coarser mesh of k-points may change the gradient by up to a quarter, or by 0.04 × 10²¹ V/m² where it is small."]}, "run_times": {"this_property": ["r²SCAN single point with electric field gradients (4 atoms, 15,680 k-points): 19 s on 16 vCPUs (Intel Xeon).", "r²SCAN single point with electric field gradients (4 atoms, 5,292 k-points): 24 s on 4 vCPUs (AMD EPYC).", "r²SCAN single point (4 atoms, 2,560 k-points): 18 s on 4 vCPUs (AMD EPYC).", "Together these used 7.9 vCPU-minutes."]}}